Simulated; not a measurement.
{"formula": "Pd4Au3Zn2", "space_group": "C2/m", "property": "Mössbauer parameters", "of": {"nucleus": "197Au"}, "method": {"name": "r²SCAN", "program": "dft", "known_error": "Those of linear gold(I) were 11 to 38% too small, and those of square-planar gold(III) up to 1.9 mm/s off, most of all where the measured one is near zero."}, "notes": ["Spin–orbit coupling is left out, which can move the gradients at and beside Au. In our tests it moved some heavy elements' by next to nothing, and Bi's in Bi₂Se₃ by over half."], "structure": {"cell": {"a": 8.729, "b": 3.931, "c": 8.443, "beta": 105.99}, "sites": [["Pd", "4i", 0.0064, 0, 0.3281], ["Pd", "4i", 0.3315, 0, 0.1132], ["Au", "2a", 0, 0, 0], ["Au", "4i", 0.3351, 0, 0.442], ["Zn", "4i", 0.3308, 0, 0.7857]], "relaxed_in": "r²SCAN", "starting_structure": "a calculated one from the Alexandria database"}, "values": {"sites": {"Au1": {"isomer_shift_mm_per_s": null, "quadrupole_splitting_mm_per_s": -1.1, "Vzz_1e21_V_per_m2": -9.8, "asymmetry": 0.57, "Vzz_axis": "at 37° to its shortest bond (to Pd)"}, "Au2": {"isomer_shift_mm_per_s": null, "quadrupole_splitting_mm_per_s": -0.62, "Vzz_1e21_V_per_m2": -5.8, "asymmetry": 0.06, "Vzz_axis": "at 26° to its shortest bond (to Pd)"}}}, "ground_state": {"method": "r²SCAN", "program": "dft", "energy_above_hull_meV_per_atom": 54, "magnetic_order": "none"}, "notes_on_the_results": {"notes": ["The parameters are for atoms at rest. Velocities are for the γ ray of 77.3 keV. The splitting has the sign of eQVzz, for the ground level's tabulated quadrupole moment Q of +547 mb (Stone, IAEA, INDC(NDS)-0833, 2021). A site's number counts its element's sites in the structure's order.", "At Au1 the isomer shift comes out as +1.46 mm/s.", "At Au2 the isomer shift comes out as +0.94 mm/s.", "By Löwdin's projections in the DFT code, Au1's d orbitals hold 9.76 electrons, and dxy + dx²−y² − (dxz + dyz)/2 − dz² is 0.00, with z along the axis of Vzz; Au2's d orbitals hold 9.76 electrons, and dxy + dx²−y² − (dxz + dyz)/2 − dz² is 0.00, with z along the axis of Vzz. These counts move charge from anions to cations, so they compare only between sites with like neighbours, and to about 0.03 electron. A positive imbalance makes Vzz more positive, but uneven p orbitals, which aren't counted, often outweigh it.", "The isomer shift is against a source in Pt, from the density at the nucleus by a straight line that is fitted to the measured shifts of 12 sites. It misses those by nearly a fifth of their range, so the shift isn't given as a value."]}, "run_times": {"this_property": ["r²SCAN single point with electric field gradients (9 atoms, 3,072 k-points): 39 s on 16 vCPUs (Intel Xeon).", "r²SCAN single point with electric field gradients on a coarser k-mesh as a check (9 atoms, 1,440 k-points): 2.6 min on 4 vCPUs (Intel Xeon).", "r²SCAN single point (9 atoms, 675 k-points): 23 s on 16 vCPUs (AMD EPYC).", "Together these used 27 vCPU-minutes."]}}